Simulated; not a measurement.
{"formula": "MoSeS", "space_group": "R3m", "property": "vacancy", "of": {"defect": "S vacancy", "charge": 0}, "method": {"name": "r²SCAN+rVV10 supercell, relaxed in a fixed cell", "program": "dft", "known_error": "In 25 pure metals the vacancy's energy was 0.3 eV from the measured one on average and up to 1.1 eV off, and five vacancies other than O's in compounds with a gap were 0.2 to 1.1 eV too low; no alloy or metallic compound was checked, and of magnetic compounds only two oxides, whose O vacancies were 0.3 and 0.9 eV too high."}, "notes": ["It is in a supercell of 75 atoms that repeats every 11.3 Å.", "In the compound the chemical potential of S is at most its element's, and wherever it is lower, the vacancy costs less by as much.", "Only the neutral defect was calculated, though in a crystal with a gap a charged one may cost less."], "caution": "The crystal's structure or ground state is in some doubt; see the notes after the results.", "structure": {"cell": {"a": 3.241, "c": 19.07}, "sites": [["Mo", "3a", 0, 0, 0], ["Se", "3a", 0, 0, 0.2447], ["S", "3a", 0, 0, 0.4131]], "relaxed_in": "r²SCAN+rVV10", "starting_structure": "a calculated one from the Open Quantum Materials Database"}, "values": {"formation_energy_with_its_atom_put_in_its_element_eV": 3.31, "the_same_with_no_atom_moved_eV": 3.46, "element_as": "orthorhombic S₈ (space group Fddd)", "change_of_net_moment_muB": 0.0}, "ground_state": {"method": "r²SCAN+rVV10", "program": "dft", "energy_above_hull_meV_per_atom": 7, "magnetic_order": "none"}, "notes_on_the_results": {"notes": ["Relaxing moves the nearest atoms: 3 Mo by under 0.01 Å on average.", "The crystal's gap in r²SCAN+rVV10 is 0.94 eV, and the vacancy leaves 4.0 empty states in it, about 0.7 eV above the valence band. Its filled levels lie in the valence band or near it, so any electrons that it frees lie that low, which doesn't rule out a deep donor.", "A learned potential (PET-OMat) gave DFT its first guess, and found no other low minimum by pushing the atoms around this vacancy.", "The remaining notes are on the crystal's structure and ground state.", "At its size, the gap in r²SCAN+rVV10 is typically 20 to 40% too narrow, by our tests, and can be under half the real one."]}, "run_times": {"this_property": ["The learned potential PET-OMat, relaxations of a supercell with a vacancy (74 atoms, 1 defect position): 39 s on 16 vCPUs (AMD EPYC).", "r²SCAN+rVV10 relaxation in a fixed cell, 2 runs (4 k-points): 20 s (75 atoms, 4 steps) and 28 s (74 atoms, 6 steps) on 16 vCPUs (AMD EPYC).", "r²SCAN+rVV10 single point, 3 runs (74 atoms): from 20 s (4 k-points, spin-polarised) to 50 s (3×3×3 k-mesh) on 16 vCPUs (AMD EPYC), summing to 1.8 min.", "r²SCAN+rVV10 single point, 3 runs: from 5 s (3 atoms, 100 k-points) to 36 s (74 atoms, 4 k-points) on 4 vCPUs (AMD EPYC), summing to 48 s.", "Together these used 55 vCPU-minutes.", "Its runs, timed or not, include those on the perfect crystal, but not any shared ones behind its element's energy."]}}